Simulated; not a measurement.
{"formula": "Pd6Ge2As", "space_group": "P-62m", "property": "orbital make-up of the electronic states", "method": {"name": "r²SCAN, with Löwdin's projections of the states", "program": "our DFT code", "known_error": "In our tests on 61 crystals, our DFT code and VASP agreed within 0.05 eV on a centre and 1 point on a share nine times in ten, but another choice of orbitals often changes a share by 10 to 60% of itself, and typically moves a centre by 0.1 eV, or by 0.3 for an early metal's d and 0.7 for a metal's p."}, "notes": ["Our DFT code projects the states on free atoms' orbitals, made orthogonal by Löwdin's method, and our own script averages over energy, so counts and shares are approximate.", "A shell's centre is the mean energy of the middle 80% of its filled states, over all its element's atoms, and its marks are the means around their 10% and 90% points. Its count includes its share of the bonds, so a formally empty shell has one too.", "Energies are from the Fermi level, and states are counted down to −12 eV, or −17 for Ge 4s, Ge 4p, As 4s and As 4p. A shell may have gaps between its marks, so its centre is a mean and needn't be a level. Weight in a distant band can pull a mark far out, and the centre too.", "Densities of states are of both spins, and are converged to about 5%, except beside narrow peaks and in dips. Those at the Fermi level are averaged over about 0.1 eV, so beside a steep edge they take in its tail.", "The rest of the states lies in shells that aren't named, such as most elements' outer s, or in no orbital, as between the atoms. Most metals' empty p shells aren't projected on, so their neighbours' counts and shares take in part of that weight."], "structure": {"cell": {"a": 6.71, "c": 3.506}, "sites": [["Pd", "3f", 0.2713, 0, 0], ["Pd", "3g", 0.6079, 0, 0.5], ["Ge", "2c", "1/3", "2/3", 0], ["As", "1b", 0, 0, 0.5]], "relaxed_in": "r²SCAN", "starting_structure": "a calculated one from the Alexandria database"}, "values": {"filled_shells": {"Pd 4d": {"electrons_per_atom": 9.3, "centre_eV": -3.66, "lower_mark_eV": -5.8, "upper_mark_eV": -2.0}, "Ge 4s": {"electrons_per_atom": 1.4, "centre_eV": -9.62, "lower_mark_eV": -11.0, "upper_mark_eV": -2.7}, "Ge 4p": {"electrons_per_atom": 2.7, "centre_eV": -4.44, "lower_mark_eV": -6.6, "upper_mark_eV": -1.1}, "As 4s": {"electrons_per_atom": 1.6, "centre_eV": -12.62, "lower_mark_eV": -13.6, "upper_mark_eV": -4.4}, "As 4p": {"electrons_per_atom": 3.5, "centre_eV": -5.39, "lower_mark_eV": -7.2, "upper_mark_eV": -1.3}}, "states_at_the_fermi_level_per_eV_per_atom": 0.18, "mean_states_per_eV_per_atom_in_ranges_from_the_fermi_level": {"−1.5 to 0 eV": 0.28, "−0.3 to 0 eV": 0.15, "0 to 0.3 eV": 0.25, "0 to 1.5 eV": 0.41}, "shares_at_the_fermi_level_percent": {"Pd 4d": 43, "Ge 4p": 28, "As 4p": 12, "Ge 4s": 7, "As 4s": 2, "the rest": 8}, "states_at_the_fermi_level_per_eV_per_atom_of_its_element": {"Pd 4d": 0.12, "Ge 4s": 0.055, "Ge 4p": 0.23, "As 4s": 0.033, "As 4p": 0.2}}, "ground_state": {"method": "r²SCAN", "program": "our DFT code", "energy_above_hull_meV_per_atom": 5, "magnetic_order": "none"}, "notes_on_the_results": {"notes": ["Within 1.5 eV of the Fermi level the density of states, per eV and atom and averaged over about 0.1 eV, is highest (0.60) at +0.60 eV. Within 1.5 eV of the Fermi level it is lowest (0.14) at −0.25 eV."]}, "run_times": {"this_property": ["Our DFT code, r²SCAN single point with density of states (9 atoms, 360 k-points, 2,736-point k-mesh for the density of states): 25 s on 16 vCPUs (AMD EPYC)."]}}